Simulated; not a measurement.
{"formula": "GdAuSn", "space_group": "P6_3mc", "property": "band gap", "method": {"name": "HSE06, without phonons or spin–orbit coupling", "program": "dft", "known_error": "In our tests HSE06 closed several narrow gaps, of up to 0.3 eV, and an optical one of 0.75 eV. A zero can also be false where the real crystal has a lower symmetry."}, "notes": ["The remaining notes are on the crystal's structure and ground state.", "A real form can lie above another if it is made at high pressure or temperature. DFT can also misrank two forms, as r²SCAN puts rutile above anatase, and hcp Co above bcc.", "r²SCAN can choose the wrong magnetic order in a metal."], "caution": "The crystal's structure or ground state is in some doubt; see the notes after the results.", "values": {"band_gap_eV": 0.0}, "structure": {"cell": {"a": 4.7, "c": 7.505}, "sites": [["Gd", "2a", 0, 0, 0], ["Au", "2b", "1/3", "2/3", 0.1755], ["Sn", "2b", "1/3", "2/3", 0.7754]], "relaxed_in": "r²SCAN", "starting_structure": "a calculated one from the Materials Project"}, "ground_state": {"method": "r²SCAN", "program": "dft", "energy_above_hull_meV_per_atom": 33, "band_gap_eV": 0.0, "band_gap_with_spin_orbit_eV": 0.0, "magnetic_order": "antiferromagnetic"}, "notes_on_the_results": {"notes": ["The remaining notes are on the crystal's structure and ground state.", "The crystal lies 33 meV per atom above another structure of this formula, one from the Materials Project in space group F-43m.", "A non-collinear magnetic order, of which none was calculated, is likely to be lower."]}, "run_times": {"this_property": ["HSE06 single point with band energies, 2 runs (12 atoms, 54 k-points, bands at 6 k-points, spin-polarised): 7.7 to 8.8 min each on 16 vCPUs (AMD EPYC).", "PBEsol+U single point, 2 runs (12 atoms, 12 k-points, spin-polarised): 9 to 25 s each on 4 vCPUs (AMD EPYC).", "PBEsol+U search for the lowest filling of the orbitals (12 atoms, 12 k-points, spin-polarised, light settings): 83 s on 4 vCPUs (AMD EPYC).", "Together these used 4.5 vCPU-hours."]}}